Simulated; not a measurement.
{"formula": "Ba3Y2O6", "space_group": "I4/mmm", "property": "dielectric response", "method": {"name": "r²SCAN perturbation theory, at 0 K", "program": "dft", "known_error": "In our tests against measurements, in r²SCAN, electronic permittivities of main-group and closed-shell compounds were typically 4% too high (65 crystals), and static ones over 40 were from 6 to 130% too high, the largest worst (8, mostly measured at room temperature)."}, "notes": ["The indices and the reflectance, at normal incidence, hold well below the gap and above the vibrations, and the polarisability is by Clausius and Mossotti's relation. A single permittivity is a mean over directions, and the single index and the reflectance follow from the mean electronic permittivity. The principal indices are listed lowest first, and the birefringence is their spread.", "Tensors have x along a and y in the plane of a and b, and a Born tensor is that of the atom at its site's listed position, with a row for each direction of the field. An element's sites are numbered in the structure's order.", "The listed frequencies are harmonic, at Γ and transverse, with each degenerate set given once. Stability away from Γ wasn't calculated.", "The remaining notes are on the crystal's structure and ground state.", "The gap in r²SCAN is typically 20 to 30% too narrow, by our tests."], "caution": "The crystal's structure or ground state is in some doubt; see the notes after the results.", "structure": {"cell": {"a": 4.374, "c": 21.475}, "sites": [["Ba", "2a", 0, 0, 0], ["Ba", "4e", 0, 0, 0.1828], ["Y", "4e", 0, 0, 0.3987], ["O", "4e", 0, 0, 0.3001], ["O", "8g", 0, 0.5, 0.0826]], "relaxed_in": "r²SCAN", "starting_structure": "a calculated one from the Materials Project"}, "values": {"static_permittivity": 46.6, "electronic_permittivity": 3.86, "ionic_permittivity": 42.8, "refractive_index": 1.96, "principal_refractive_indices": [1.942, 1.942, 2.009], "birefringence": 0.067, "reflectance_below_the_gap": 0.106, "electronic_polarisability_Å3_per_formula_unit": 23.9, "static_permittivity_tensor": [[59.4, 0, 0], [0, 59.4, 0], [0, 0, 21.2]], "electronic_permittivity_tensor": [[3.77, 0, 0], [0, 3.77, 0], [0, 0, 4.04]], "born_charges_e": [{"site": "Ba1", "mean": 2.71, "tensor": [[2.4, 0, 0], [0, 2.4, 0], [0, 0, 3.32]]}, {"site": "Ba2", "mean": 2.57, "tensor": [[2.32, 0, 0], [0, 2.32, 0], [0, 0, 3.07]]}, {"site": "Y", "mean": 3.51, "tensor": [[3.91, 0, 0], [0, 3.91, 0], [0, 0, 2.71]]}, {"site": "O1", "mean": -2.37, "tensor": [[-1.85, 0, 0], [0, -1.85, 0], [0, 0, -3.41]]}, {"site": "O2", "mean": -2.53, "tensor": [[-3.35, 0, 0], [0, -2.24, 0], [0, 0, -2.02]]}], "infrared_active_frequencies_cm-1": [44, 99, 107, 140, 154, 238, 300, 466, 572], "permittivity_that_each_adds": [30.0, 2.59, 3.75, 0.8, 0.18, 3.45, 0.91, 0.85, 0.27], "other_optical_frequencies_cm-1": [41, 90, 134, 142, 148, 176, 214, 250, 371, 464, 571], "highest_polar_longitudinal_frequency_cm-1": 647}, "ground_state": {"method": "r²SCAN", "program": "dft", "energy_above_hull_meV_per_atom": 48, "magnetic_order": "none"}, "notes_on_the_results": {"notes": ["Of the 42.8 that the ions add to the mean permittivity, 30.0 comes from the vibration at 44 cm⁻¹ (kinetic energy 55% Ba and 40% O), 3.75 from that at 107 cm⁻¹ (54% Ba, 31% O and 16% Y) and 3.45 from that at 238 cm⁻¹ (72% O and 27% Y). The polar vibrations' mean frequency, weighted by what each adds and taken over inverse squares, is 51 cm⁻¹.", "The lowest optical vibration's kinetic energy is 87% Ba, and the highest one's 94% O.", "The structure's symmetry forbids piezoelectricity.", "The remaining notes are on the crystal's structure and ground state.", "Learned potentials relaxed some other structures of this formula and put them higher, and DFT didn't calculate them, so one may still be lower."]}, "run_times": {"this_property": ["r²SCAN DFPT Γ-point phonons, permittivity and Born charges with their ground state (11 atoms, 72 k-points, further k-points of its own for the field's response): 20 s on 16 vCPUs (AMD EPYC)."]}}